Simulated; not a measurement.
{"formula": "GeTaF7", "space_group": "P2_1", "property": "vacancy", "of": {"defect": "Ta vacancy", "charge": 0}, "method": {"name": "r²SCAN+rVV10 supercell, relaxed in a fixed cell", "program": "dft", "known_error": "In 25 pure metals the vacancy's energy was 0.3 eV from the measured one on average and up to 1.1 eV off, and five vacancies other than O's in compounds with a gap were 0.2 to 1.1 eV too low; no alloy or metallic compound was checked, and of magnetic compounds only two oxides, whose O vacancies were 0.3 and 0.9 eV too high."}, "notes": ["Only the neutral defect was calculated, though in a crystal with a gap a charged one may cost less.", "The values leave out spin–orbit coupling.", "The remaining notes are on the crystal's structure and ground state.", "The gap of a halide in r²SCAN+rVV10 is typically 25 to 35% too narrow, by our tests."], "structure": {"cell": {"a": 4.871, "b": 7.359, "c": 6.556, "beta": 93.13}, "sites": [["Ge", "2a", 0.0981, 0, 0.1735], ["Ta", "2a", 0.4568, 0.4606, 0.2991], ["F", "2a", 0.1553, 0.4478, 0.4634], ["F", "2a", 0.1969, 0.6088, 0.137], ["F", "2a", 0.2188, 0.2554, 0.1529], ["F", "2a", 0.306, 0.7593, 0.6815], ["F", "2a", 0.3282, 0.1691, 0.6996], ["F", "2a", 0.3783, 0.9759, 0.403], ["F", "2a", 0.3959, 0.9479, -0.0052]], "relaxed_in": "r²SCAN+rVV10", "starting_structure": "a guess, made by putting other elements into another crystal's structure, and relaxing or resizing it with learned potentials"}, "values": {"formation_energy_with_its_atom_put_in_its_element_eV": null, "element_as": null, "change_of_net_moment_muB": null}, "ground_state": {"method": "r²SCAN+rVV10", "program": "dft", "energy_above_hull_meV_per_atom": 0, "magnetic_order": "none"}, "notes_on_the_results": {"notes": ["Its energy isn't settled. Of the 63 atoms over 5.1 Å away, it moves 10 by more than the 0.5 Å that is allowed. The largest such move is Ge's 0.79 Å, so the supercell may be too small for it, or the crystal unstable. In a supercell of 108 atoms that repeats every 11.2 Å, the calculation gave 8.64 eV for the vacancy, against bcc Ta (space group Im-3m). The vacancy is set against the supercell relaxed without it, which lies 0.05 eV above the undistorted crystal. The cell's net moment changed by 1.00 μB. A lone vacancy's energy in this crystal may be very different, so nothing here counts as a value. A learned potential (PET-OMat) gave DFT its first guess. Ten further starting structures for DFT had a new bond or two between the vacancy's anions, or one anion moved into the empty site. Those gave no clearly lower form."]}, "run_times": {"this_property": ["The learned potential PET-OMat, relaxations of a supercell with a vacancy (107 atoms, 1 defect position): 8.6 min on 16 vCPUs (AMD EPYC).", "r²SCAN+rVV10 relaxation in a fixed cell, 27 runs (9 k-points): from 2.4 min (107 atoms, spin-polarised, 7 steps) to 9.6 min (107 atoms, 29 steps) on 16 vCPUs, summing to 2.4 h.", "r²SCAN+rVV10 single point, 31 runs: from 40 s (108 atoms, 12 k-points) to 4.6 min (107 atoms, 9 k-points, spin-polarised) on 16 vCPUs, summing to 41 min.", "r²SCAN+rVV10 single point, 2 runs (18 atoms): 15 s (54 k-points) and 20 s (72 k-points) on 4 vCPUs (Intel Xeon).", "Together these used 51 vCPU-hours.", "Its runs, timed or not, include those on the perfect crystal, but not any shared ones behind its element's energy."]}}